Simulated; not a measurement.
{"material": "amorphous Al₅₈La₄₂ oxynitride with 47% N", "nominal_atomic_percent": {"Al": 26.19, "La": 18.97, "N": 25.78, "O": 29.07}, "how_its_cells_were_made": "The learned potential PET-MAD-S 1.6 cooled 6 melts of about 103 atoms (starting temperature 3700 to 3800 K) at 81 to 83 K/ps, with its pressure corrected to DFT's, to 45% of their starting temperature, and then to 300 K in a few ps. VASP, in r²SCAN+rVV10 without spin, then relaxed each glass's atoms and volume at 0 K. Springs kept the hot anions from pairing. So fast a quench leaves more disorder than a real glass has, and the composition may really crystallise or unmix.", "cell": "Number 1 of 6. One cell's values scatter about the glass's.", "atoms_in_the_cell": {"Al": 27, "La": 19, "N": 26, "O": 30}, "structure": {"method": "A learned potential's quench, last relaxed in r²SCAN+rVV10 by our DFT code.", "cubic_cell_side_angstrom": 11.353, "positions_angstrom": {"Al": [[8.34, 0.05, 7.08], [7.3, 1.59, 9.73], [1.15, 6.87, 9.03], [1.94, 6.12, 6.68], [4.85, 10.63, 2.75], [10.23, 1.64, 8.56], [5.79, 4.93, 7.05], [6.9, 3.85, 4.96], [7.76, 4.93, 2.47], [4.32, 2.01, 4.69], [5.19, 1.83, 7.75], [0.77, 0.81, 10.36], [9.94, 6.0, 10.03], [1.64, 3.53, 5.25], [4.04, 2.43, 10.34], [3.83, 5.17, 4.42], [1.27, 3.93, 10.52], [7.03, 0.72, 4.2], [11.09, 11.26, 1.82], [4.38, 7.53, 8.28], [8.64, 4.03, 8.17], [0.33, 4.04, 8.18], [2.26, 9.64, 9.16], [7.98, 11.18, 1.54], [0.14, 8.19, 0.23], [3.31, 4.44, 8.33], [5.46, 5.93, 1.92]], "La": [[10.38, 1.82, 4.78], [7.58, 7.62, 0.56], [2.29, 10.81, 4.56], [2.02, 2.25, 2.3], [2.16, 1.14, 7.65], [7.54, 7.67, 8.0], [3.25, 8.08, 0.82], [10.95, 5.29, 2.18], [1.31, 7.65, 3.82], [5.46, 10.53, 6.4], [9.61, 2.48, 0.27], [6.1, 4.8, 10.21], [5.73, 7.45, 4.66], [5.55, 2.12, 1.71], [5.35, 10.67, 10.35], [9.21, 9.97, 10.33], [9.02, 8.97, 3.97], [11.11, 9.54, 7.09], [9.65, 5.51, 5.42]], "N": [[3.8, 0.79, 3.27], [9.99, 0.9, 6.91], [0.17, 4.09, 4.23], [1.82, 4.26, 7.08], [6.75, 0.71, 8.11], [7.9, 0.48, 11.17], [0.28, 5.31, 9.6], [5.55, 5.14, 5.23], [8.44, 5.6, 9.14], [1.94, 10.15, 7.38], [7.81, 10.95, 5.35], [3.21, 3.46, 4.24], [1.26, 8.34, 10.08], [4.89, 3.62, 7.92], [7.02, 6.67, 2.64], [2.82, 6.51, 5.22], [6.55, 0.11, 2.58], [8.43, 4.16, 3.97], [0.48, 2.5, 9.37], [9.88, 7.5, 11.01], [5.64, 6.22, 8.38], [3.03, 3.96, 10.06], [8.8, 2.6, 9.34], [6.17, 2.27, 4.46], [5.91, 2.47, 10.61], [4.15, 1.11, 6.31]], "O": [[1.26, 1.77, 5.52], [1.04, 7.15, 1.41], [10.29, 6.99, 3.7], [0.27, 1.11, 0.63], [4.12, 1.17, 9.07], [2.85, 6.44, 8.29], [9.47, 0.6, 2.23], [4.05, 6.16, 2.87], [8.81, 9.82, 7.93], [6.21, 4.35, 1.68], [5.19, 6.63, 0.33], [0.63, 0.48, 3.21], [7.5, 4.22, 6.77], [10.71, 0.16, 9.51], [10.2, 3.95, 7.28], [11.27, 9.44, 4.83], [8.91, 4.65, 1.09], [5.23, 8.36, 6.96], [8.37, 9.46, 1.59], [2.58, 9.19, 2.82], [11.13, 9.76, 0.98], [6.97, 8.99, 10.01], [3.49, 1.89, 0.57], [3.93, 8.9, 9.39], [4.74, 9.87, 1.11], [2.12, 11.15, 10.06], [0.63, 3.75, 0.78], [0.51, 7.04, 7.3], [8.08, 7.55, 5.64], [4.92, 9.69, 4.26]]}}, "density": {"method": "The volume that VASP's r²SCAN+rVV10 gave after the learned potential's quench.", "known_error": "It was 4% from the measured density (root mean square) in 45 oxide glasses and dense films.", "g_per_cm3": 4.78}, "thermal_conductivity": {"method": "Calculated by the harmonic theory of Allen and Feldman, in r²SCAN+rVV10 without spin, by our plane-wave PAW DFT code. That relaxed the cell's atoms again at its volume, to 0.003 eV/Å, and found its force constants by perturbation theory, at 500 eV and Γ. They were interpolated to 4×4×4 wavevectors, with the long-ranged forces of the Born charges. A mode's diffusivity sums its couplings to the others by the heat flux, and we gave that sum's delta function a Gaussian's standard deviation of 1.1 meV, which is four spacings of the lower half of the modes. The modes have Bose–Einstein statistics, and the structure is frozen at every temperature. Anharmonicity, the long free paths of sound waves, any electrons' heat and a film's interfaces are left out.", "known_error": "It usually reads low, and it failed its check on films. For about 55 bulk oxide glasses at room temperature, it gave a median 0.8 of the measured value, and 0.65 to 1.1 for eight in ten. About a quarter of those were measured as diffusivities, which we multiplied by our own heat capacities. For 19 oxide and nitride films the median was 0.8 too, but that range was 0.5 to 1.6, and it predicted the changes between one laboratory's films no better than assuming none. In–Zn and In–Ga–Zn oxides read 0.45 to 0.75, and no oxide of Hf or Zr could be checked. Other temperatures are nearly unchecked, and the cold values can be much lower still, as Si₃N₄'s was at 100 K.", "at_300_k_w_per_m_k": 0.805, "along_x_y_and_z_at_300_k_w_per_m_k": [0.83, 0.795, 0.789], "by_temperature_w_per_m_k": {"100 K": 0.375, "150 K": 0.538, "200 K": 0.659, "250 K": 0.744, "300 K": 0.805, "400 K": 0.881, "500 K": 0.923, "600 K": 0.949}}, "dielectric_response": {"method": "Perturbation theory in r²SCAN+rVV10 by our DFT code, on a shifted 2×2×2 mesh, with the ions' part from the harmonic modes at Γ. One soft mode can dominate that part in a cell.", "known_error": "These weren't themselves checked against measurements. In 356 oxide cells both constants were a median 2% above those of a method in VASP, whose static constant erred by about 25% against measured oxides. That one was 1.6 to 1.8 times too high for five of nine films with much La or Zr, and only 0.4 to 0.6 of the four highest measured constants, those of Nb₂O₅, SrTa₂O₆, LaLuO₃ and a bismuth borate.", "electronic_dielectric_constant": 4.5, "static_dielectric_constant": 19.4, "mean_born_charges_e": {"Al": 2.51, "La": 3.99, "N": -2.73, "O": -2.43}}, "run_times": ["r²SCAN+rVV10 relaxation, perturbation theory with a field and Allen–Feldman sums in our DFT code (102 atoms): 554 s on 16 vCPUs (AMD EPYC)."]}